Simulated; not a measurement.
{"formula": "Pt2AgB", "space_group": "R-3m", "property": "Bader charges", "method": {"name": "r²SCAN, with Bader's analysis of the density", "program": "our DFT code", "known_error": "In our tests on over 100 crystals, our DFT code's and VASP's mean charges of an element differed by 0.01 e in the median, and by about 0.3 e at most, in perchlorates, where our DFT code's match a calculation with all the electrons."}, "notes": ["A Bader charge is not an oxidation state: in a salt it's usually smaller, and in an alloy it also counts how the atoms share the space.", "Our own script averages the atoms' charges, and gives any maximum of the density on a bond between two like atoms of a non-metal or metalloid to those atoms.", "Electrons between the atoms, as in an electride, count as an atom's unless the density has a maximum there.", "The values leave out spin–orbit coupling."], "values": {"mean_charges_e": {"Pt": -0.29, "Ag": 0.14, "B": 0.45}, "mean_basin_volumes_Å3": {"Pt": 17.4, "Ag": 17.3, "B": 5.5}}, "structure": {"cell": {"a": 3.143, "c": 20.185}, "sites": [["Pt", "6c", 0, 0, 0.2237], ["Ag", "3a", 0, 0, 0], ["B", "3b", 0, 0, 0.5]], "relaxed_in": "r²SCAN", "starting_structure": "a calculated one from the Alexandria database"}, "ground_state": {"method": "r²SCAN", "program": "our DFT code", "energy_above_hull_meV_per_atom": 90, "magnetic_order": "none"}, "notes_on_the_results": {"notes": ["The remaining notes are on the crystal's structure and ground state.", "Another structure of this formula, one from Alexandria in space group Cmcm, lies 90 meV per atom below the crystal."]}, "run_times": {"this_property": ["Our DFT code, r²SCAN single point with Bader charges (4 atoms, 4,624 k-points): 31 s on 4 vCPUs (Intel Xeon)."]}}